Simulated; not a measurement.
{"formula": "Ti5VNi4", "space_group": "Pmma", "property": "electric field gradients and quadrupole couplings", "method": {"name": "r²SCAN", "program": "our DFT code", "known_error": "In our tests on 74 crystals, none a known magnet or with a U, 83 quadrupole couplings lay typically 10% from the measured ones, but small ones can be far off, and in four salts with nearly degenerate d orbitals Fe's Mössbauer splittings were mostly 1.6 to 3 times too large."}, "notes": ["The gradients are for atoms at rest. Vzz is the tensor's principal value of largest size. A coupling is the size of eQVzz/h, for the isotope's tabulated quadrupole moment Q (Stone, IAEA, INDC(NDS)-0833, 2021). A site's number counts its element's sites in the structure's order.", "The gradients are those of the magnetic state, whose order, uneven filling of the orbitals or slight distortion can give a site a gradient or an asymmetry that the structure's symmetry forbids. Where it makes a site's atoms differ, the largest is given. An NQR line leaves out the hyperfine field of that order, which would split it.", "The remaining notes are on the crystal's structure and ground state.", "r²SCAN can give a metal moments that are too large, or that the real one lacks, and can choose the wrong order."], "caution": "Some of these results are doubtful; see the notes after them.", "values": {"sites": {"Ti1": {"Vzz_1e21_V_per_m2": 1.32, "asymmetry": 0.26, "isotope": "49Ti", "quadrupole_coupling_size_MHz": 7.88, "highest_NQR_line_MHz": 1.68}, "Ti2": {"Vzz_1e21_V_per_m2": 2.09, "asymmetry": 0.3, "isotope": "49Ti", "quadrupole_coupling_size_MHz": 12.5, "highest_NQR_line_MHz": 2.64}, "Ti3": {"Vzz_1e21_V_per_m2": -2.5, "asymmetry": 0.45, "isotope": "49Ti", "quadrupole_coupling_size_MHz": 14.9, "highest_NQR_line_MHz": 3.13}, "V": {"Vzz_1e21_V_per_m2": 3.03, "asymmetry": 0.71, "Vzz_axis": "along b (towards a neighbouring Ni)", "isotope": "51V", "quadrupole_coupling_size_MHz": 3.81, "highest_NQR_line_MHz": 0.774}, "Ni1": {"Vzz_1e21_V_per_m2": 1.62, "asymmetry": 0.97, "isotope": "61Ni", "quadrupole_coupling_size_MHz": 6.36, "highest_NQR_line_MHz": 3.65}, "Ni2": {"Vzz_1e21_V_per_m2": 1.52, "asymmetry": 0.64, "isotope": "61Ni", "quadrupole_coupling_size_MHz": 5.94, "highest_NQR_line_MHz": 3.17}}}, "structure": {"cell": {"a": 4.251, "b": 14.083, "c": 4.604}, "sites": [["Ti", "2e", 0.25, 0, 0.2144], ["Ti", "4k", 0.25, 0.191, 0.2184], ["Ti", "4k", 0.25, 0.3867, 0.2272], ["V", "2f", 0.25, 0.5, 0.7233], ["Ni", "4k", 0.25, 0.0962, 0.6803], ["Ni", "4k", 0.25, 0.2894, 0.6807]], "relaxed_in": "r²SCAN", "starting_structure": "a calculated one from the Alexandria database"}, "ground_state": {"method": "r²SCAN", "program": "our DFT code", "energy_above_hull_meV_per_atom": 28, "magnetic_order": "ferrimagnetic", "kind_of_order_is_decided_in_this_method": false}, "notes_on_the_results": {"notes": ["By Löwdin's projections, V's d orbitals hold 3.94 electrons, and dxy + dx²−y² − (dxz + dyz)/2 − dz² is +0.03, with z along the axis of Vzz. These counts move charge from anions to cations, so they compare only between sites with like neighbours, and to about 0.03 electron. A positive imbalance makes Vzz more positive, but uneven p orbitals, which aren't counted, often outweigh it.", "The gradient at Ni1 and Ni2 is less sure than the known error says. In our repeats of gradients over 0.3 × 10²¹ V/m² that passed our other checks, our DFT code's and VASP's sizes differed by over a quarter at 17 of 48 sites of Ni and 12 of 44 of Ir, against 4% of all others.", "At Ti1, Ti2, Ti3, Ni1 and Ni2, a coarser mesh of k-points may change the gradient by up to a quarter, or by 0.04 × 10²¹ V/m² where it is small.", "Where the asymmetry is near 1, Vzz's sign and axis say little.", "The remaining notes are on the crystal's structure and ground state.", "The crystal's relaxation began in space group P4/mmm with 10 atoms in the primitive cell, and didn't keep that symmetry.", "The magnetic order is undecided, since the orders that were compared may have ended in different structures or states.", "Against the structure on which the magnetic orders were first compared, the lowest one's relaxation strains the crystal by up to 7.9% and shifts atoms by up to 0.37 Å."]}, "run_times": {"this_property": ["Our DFT code, r²SCAN single point with electric field gradients, 2 runs (40 atoms, spin-polarised): 12 min (120 k-points) and 17 min (180 k-points) on 16 vCPUs (Intel Xeon).", "Our DFT code, r²SCAN single point (40 atoms, 200 k-points, spin-polarised): 58 min on 16 vCPUs (Intel Xeon).", "Together these used 23 vCPU-hours."]}}